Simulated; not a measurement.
{"formula": "In", "space_group": "I4/mmm", "property": "relaxed structure and ground state", "method": {"name": "r²SCAN0", "program": "dft", "in_general": "The crystal is relaxed with density functional theory in a plane-wave PAW code, using r²SCAN0, a hybrid of r²SCAN with a quarter of exact exchange, with spin. DFT starts from a learned potential's guess (PET-MAD or PET-OMat) where that lies near the starting structure, and from the starting structure too where the guess goes far. A few collinear magnetic orders are tried wherever a moment survives, and the relaxation keeps the starting symmetry unless such an order lowers it. All this is at 0 K, for perfectly ordered crystals, without zero-point energy, spin–orbit coupling, a Hubbard U or long-range dispersion forces. Here r²SCAN relaxes each crystal first and searches its magnetic orders. r²SCAN0 then relaxes it again on a coarser k-mesh, and its energy is corrected to the usual mesh by the change that r²SCAN shows between the two. In HSE06, where we tested it, that leaves an error of about 2 meV per atom in an insulator, and up to 20 in a metal. Where both functionals give a crystal no moments and a gap of over 0.15 eV, and r²SCAN shows that the coarser mesh displaces its structure, that is corrected in the same way."}, "notes": ["r²SCAN0 began from r²SCAN's result, and ran on a coarser k-mesh. Its energy is corrected to the usual mesh by the change that r²SCAN shows between the two, which in a metal leaves it uncertain by 5 to 20 meV per atom."], "values": {"volume_Å3_per_atom": 25.89, "density_g_per_cm3": 7.36, "formation_energy_eV_per_atom": 0.0, "band_gap_eV": 0.0, "magnetic_order": "none"}, "structure": {"cell": {"a": 3.27, "c": 4.844}, "sites": [["In", "2a", 0, 0, 0]], "relaxed_in": "r²SCAN0", "starting_structure": "a measured one from the Crystallography Open Database", "before_relaxation": {"space_group": "I4/mmm", "cell": {"a": 3.251, "c": 4.947}, "sites": [["In", "2a", 0, 0, 0]]}}, "measured": ["Measured at an unlisted temperature: a = 3.251 Å and c = 4.947 Å (Moshopoulou et al., Acta Crystallographica B, 2006; COD 2100456). The relaxed volume is 0.9% smaller."], "notes_on_the_results": {"notes": ["Relaxed In: space group I4/mmm, 1 atom in the primitive cell, 25.89 Å³ per atom, 7.36 g/cm³", "Neighbours: In has 12 In (4 at 3.27 and 8 at 3.35 Å) [cuboctahedron].", "Formation energy: 0.000 eV per atom, from tetragonal In (space group I4/mmm).", "Magnetism: no moments.", "r²SCAN had relaxed the crystal to 26.30 Å³ per atom.", "Band gap (r²SCAN0): none, so it is a metal."]}, "run_times": {"this_calculation": ["r²SCAN single point, 3 runs (1 atom): from 2 s (7×7×7 k-mesh, spin-polarised) to 4 s (20×20×20 k-mesh) on 4 vCPUs (AMD EPYC), summing to 8 s.", "r²SCAN relaxation, 3 runs (1 atom): from 14 s (15×15×15 k-mesh, 8 steps) to 54 s (3,456 k-points, 30 steps) on 4 vCPUs (AMD EPYC), summing to 92 s.", "r²SCAN0 relaxation (1 atom, 12×12×12 k-mesh, 4 steps): 2.2 min on 16 vCPUs (Intel Xeon).", "Together these used 41 vCPU-minutes."]}}